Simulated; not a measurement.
{"formula": "FeTaNbO6", "space_group": "P4_2nm", "property": "Bader charges", "method": {"name": "r²SCAN+U (U = 2.5 eV on Fe), with Bader's analysis of the density", "program": "our DFT code", "known_error": "In our tests on over 100 crystals, our DFT code's and VASP's mean charges of an element differed by 0.01 e in the median, and by about 0.3 e at most, in perchlorates, where our DFT code's match a calculation with all the electrons."}, "notes": ["A Bader charge is not an oxidation state: in a salt it's usually smaller, and in an alloy it also counts how the atoms share the space.", "Our own script averages the atoms' charges, and gives any maximum of the density on a bond between two like atoms of a non-metal or metalloid to those atoms.", "The values leave out spin–orbit coupling.", "The remaining notes are on the crystal's structure and ground state.", "In our tests on oxides, the gap in r²SCAN with a U missed measured ones by 0.5 eV on average, and was about as often too wide as too narrow.", "r²SCAN+U can choose the wrong magnetic order, or give one to a crystal that really has none."], "structure": {"cell": {"a": 4.773, "c": 9.19}, "sites": [["Fe", "2a", 0, 0, 0], ["Ta", "2a", 0, 0, 0.3318], ["Nb", "2a", 0, 0, 0.6706], ["O", "4c", 0.1887, 0.1887, 0.5], ["O", "4c", 0.2065, 0.2065, 0.1801], ["O", "4c", 0.2071, 0.2071, 0.821]], "relaxed_in": "r²SCAN+U (U = 2.5 eV on Fe)", "starting_structure": "a calculated one from the Alexandria database"}, "values": {"mean_charges_e": {"Fe": 1.55, "Ta": 3.05, "Nb": 2.91, "O": -1.25}, "mean_basin_volumes_Å3": {"Fe": 9.5, "Ta": 9.0, "Nb": 8.9, "O": 12.9}}, "ground_state": {"method": "r²SCAN+U", "program": "our DFT code", "energy_above_hull_meV_per_atom": 12, "magnetic_order": "antiferromagnetic"}, "run_times": {"this_property": ["Our DFT code, r²SCAN+U single point with Bader charges (36 atoms, 96 k-points, spin-polarised): 57 s on 16 vCPUs (AMD EPYC)."]}}